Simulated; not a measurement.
{"formula": "Ti6AuSn", "space_group": "Pm-3", "property": "magnetic moments under pressure", "method": {"name": "r²SCAN, from cells of slightly less and more volume with the shape and atoms relaxed, at 0 K", "program": "dft", "known_error": "In our tests of r²SCAN on three strongly magnetic metals, the net moment's fall with pressure was within 12% of the measured one in two of them, but three times too small in YFe₂, and in 29 crystals whose d ln m/d ln V was 1 or more, another meta-GGA found no magnetic order in half, and typically differed by a factor of two in the rest."}, "notes": ["The values leave out spin–orbit coupling."], "caution": "The crystal's structure or ground state is in some doubt; see the notes after the results.", "structure": {"cell": {"a": 5.153}, "sites": [["Ti", "6f", 0.2431, 0, 0.5], ["Au", "1a", 0, 0, 0], ["Sn", "1b", 0.5, 0.5, 0.5]], "relaxed_in": "r²SCAN", "starting_structure": "a calculated one from the Open Quantum Materials Database"}, "values": {"log_moment_slope_with_log_volume": 8.23, "hydrostatic_bulk_modulus_GPa": 129}, "ground_state": {"method": "r²SCAN", "program": "dft", "energy_above_hull_meV_per_atom": 10, "magnetic_order": "antiferromagnetic"}, "notes_on_the_results": {"notes": ["With 2% less and more volume (steps of 0.02 in ln V), and the shape and atoms relaxed, in the same magnetic order, the pressure changes by +2.68 and −2.46 GPa, which is a bulk modulus of 129 GPa.", "The integral of the spin density's size, which is 0.19 μB per atom, changes by −16.53% when squeezed and by +16.38% when stretched, so d ln m/d ln V is 8.23.", "The remaining notes are on the crystal's structure and ground state.", "Only some starts reach its moments, and DFT often gives such a metal moments that the real one lacks, so this one's may not be real.", "In its magnetic order, a distortion strains the crystal by up to 0.2%, which is averaged out in the structure that is given."]}, "run_times": {"this_property": ["r²SCAN relaxation in a fixed cell, 6 runs (16 atoms, 320 k-points, spin-polarised): from 45 s (1 step) to 99 s (3 steps) on 16 vCPUs (AMD EPYC), summing to 6.9 min."]}}